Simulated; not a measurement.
{"formula": "SrCa2(TeO3)3", "space_group": "P2_1", "property": "effective masses", "method": {"name": "r²SCAN without spin–orbit coupling or phonons, as the bare bands' conductivity masses, averaged over each edge's carriers at 300 K", "program": "The DFT code and BoltzTraP2 26.3.1", "known_error": "We have no test on bands as narrow as its holes', whose masses depend strongly on the functional, and whose real carriers often hop as small polarons, while in our tests the electrons' masses of 12 semiconductors were 8% off HSE06's."}, "notes": ["A carrier's mass is the harmonic mean over directions.", "The distance to the next band is the least at one k-point, among the states within 0.1 eV of the edge.", "A density-of-states mass gives the effective density of states at 300 K, and can lie under the conductivity mass where a band isn't parabolic.", "Values are capped at 50 mₑ. A heavier mass is only rough, and the interpolation's noise can make it far too light.", "Coordinates of k are in the reciprocal axes of the conventional cell.", "The remaining notes are on the crystal's structure and ground state.", "The gap in r²SCAN is typically 20 to 30% too narrow, by our tests."], "values": {"electron_mass_mₑ": 2.7, "electron_masses_by_direction_mₑ": {"along a": 1.4, "along b": 2.5, "normal to the ab plane": "over 50"}, "electron_density_of_states_mass_mₑ": 3.6, "effective_density_of_conduction_states_at_300_K_per_cm3": 1.7e+20, "conduction_bottom_at": "zone-boundary point k = (0, 0, 0.5)", "distance_to_the_next_conduction_band_eV": 0.14, "hole_mass_mₑ": 4.9, "hole_masses_by_direction_mₑ": {"at 19° from the normal to the bc plane": 3.0, "along b": 5.7, "at 19° from c": 9.1}, "hole_density_of_states_mass_mₑ": 3.9, "effective_density_of_valence_states_at_300_K_per_cm3": 1.9e+20, "valence_top_at": "Γ", "distance_to_the_next_valence_band_eV": 0.13}, "structure": {"cell": {"a": 8.726, "b": 5.718, "c": 11.349, "beta": 109.95}, "sites": [["Sr", "2a", 0.0057, 0, 0.1392], ["Ca", "2a", 0.0205, 0.9427, 0.6155], ["Ca", "2a", 0.302, 0.9937, 0.9482], ["Te", "2a", 0.2585, 0.4967, 0.1712], ["Te", "2a", 0.3072, 0.9174, 0.4798], ["Te", "2a", 0.3325, 0.4389, 0.7534], ["O", "2a", 0.0773, 0.4323, 0.2172], ["O", "2a", 0.1598, 0.1483, 0.4845], ["O", "2a", 0.1629, 0.2394, 0.7538], ["O", "2a", 0.1714, 0.7312, 0.0522], ["O", "2a", 0.1819, 0.6822, 0.5158], ["O", "2a", 0.2038, 0.2553, 0.0514], ["O", "2a", 0.2358, 0.7094, 0.7911], ["O", "2a", 0.2655, 0.8826, 0.3095], ["O", "2a", 0.4633, 0.3389, 0.9137]], "relaxed_in": "r²SCAN", "starting_structure": "a calculated one from the Materials Project"}, "ground_state": {"method": "r²SCAN", "program": "dft", "energy_above_hull_meV_per_atom": 6, "magnetic_order": "none"}, "notes_on_the_results": {"notes": ["The conduction band comes within 0.02 eV of its bottom at Γ too.", "Electrons, whose edge lies at the zone-boundary point k = (0, 0, 0.5): 1.40 mₑ along a, 2.46 along b and 97 normal to the ab plane, with a harmonic mean of 2.65. Their band comes within 0.02 eV of that edge at Γ, where the gap counts as direct. Their density-of-states mass, with all bands and valleys, is 3.64 mₑ. At the edge's own wavevector, the next band lies 0.59 eV higher. Among the states within 0.1 eV of the edge, that vertical distance falls to about 0.14 eV."]}, "run_times": {"this_property": ["r²SCAN single point with band energies, 6 runs (30 atoms, 24 k-points): from 18 s (bands at 23 k-points) to 2.1 min (bands at 262 k-points) on 16 vCPUs (AMD EPYC), summing to 8.0 min.", "r²SCAN single point with band energies (30 atoms, 24 k-points, bands at 1 k-point): 26 s on 4 vCPUs (AMD EPYC).", "BoltzTraP2, band interpolation and Boltzmann transport (30 atoms, 9 bands, 517 irreducible k-points): 11 s on 4 vCPUs (AMD EPYC).", "Together these used 2.2 vCPU-hours."]}}